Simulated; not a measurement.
{"formula": "NaGe3P3", "space_group": "Pmc2_1", "property": "a U for most anions' p and metals' d shells, and the gap", "method": {"name": "ACBN0, starting from the crystal as relaxed in r²SCAN", "program": "Octopus 16.4; Quantum ESPRESSO 7.5", "run_in": "PBEsol+U by ACBN0", "as_run": ["Octopus calculated a U, less its J, for each shell below, from its own orbitals and occupations by ACBN0, self-consistently in PBEsol, without spin or spin–orbit coupling and with no atom moved."], "by_quantity": ["band gap: PBEsol with ACBN0's U's"], "in_general": "ACBN0 gives most anions' p shells and most metals' filled or filling d shells a U, from their Hartree–Fock energy, self-consistently in PBEsol without spin–orbit coupling. Its orbitals aren't orthogonalised, which can change gaps by 1 eV. A magnet starts from its ground state's order, and its orbitals' states aren't searched. On 67 crystals, four magnetic, our tests missed measured gaps by 0.5 eV on average, and by up to 2.4. Octopus calculates the U's and the bands, and Quantum ESPRESSO checks the gap with the same U's. Our own scripts read the gaps from them."}, "notes": ["Octopus calculated a U, less its J, for each shell below, from its own orbitals and occupations by ACBN0, self-consistently in PBEsol, without spin or spin–orbit coupling and with no atom moved.", "The band edges were sought on the k-mesh, and at the ground state's own edges and nearest valleys."], "values": {"band_gap_by_ACBN0_in_eV": 1.11, "mean_U_of_the_most_electronegative_anion's_p_shell_by_ACBN0_in_eV": 2.3}, "structure": {"cell": {"a": 3.63, "b": 8.412, "c": 10.444}, "sites": [["Na", "2a", 0, 0.1345, 0], ["Ge", "2a", 0, 0.2053, 0.2854], ["Ge", "2a", 0, 0.502, 0.8508], ["Ge", "2b", 0.5, 0.317, 0.5853], ["P", "2a", 0, 0.2725, 0.7209], ["P", "2b", 0.5, 0.129, 0.4226], ["P", "2b", 0.5, 0.434, 0.9875]], "relaxed_in": "r²SCAN", "starting_structure": "a measured one from the Crystallography Open Database"}, "notes_on_the_results": {"notes": ["Hubbard U: Ge1 3d 20.74, Ge2 3d 20.77, Ge3 3d 20.75, P1 3p 2.30, P2 3p 2.34 and P3 3p 2.37 eV. No other shell gets one. A state counts towards a U by its share on that shell, so the U is smaller, often by half, where the shell's band mixes with another.", "Band gap: those U's give 1.11 eV (Quantum ESPRESSO, which checks it, gives 1.11 eV). It is indirect, and the least direct one is 1.43 eV. In plain PBEsol, on the same structure, the gap is 1.07 eV."]}, "run_times": {"this_calculation": ["Octopus, PBEsol ACBN0 self-consistent DFT+U ground state with a second run without U (14 atoms, 16 k-points, 22×50×62 real-space grid): 12 min on 16 vCPUs (AMD EPYC)."]}}